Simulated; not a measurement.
{"what": "The least recoil energy that knocks F off a surface, as in sputtering and in the ion step of plasma atomic layer etching", "surface": "bare Ge(100), with buckled dimers (p(2×2)), then modified (added F: 2 in the cell, or 1.6 per nm²)", "kick": "It's given to the F atom, along the outward normal.", "series": "Other records change the material, its ending, the modifier, its coverage, the kicked atoms or the angle.", "method": "Born–Oppenheimer molecular dynamics in plane-wave PAW DFT, with r²SCAN in VASP, a cutoff of 400 eV and no dipole correction. It has a shifted 2×2 mesh, Gaussian smearing of 0.08 eV, whose free energy it follows, and the PAW files F, Ge and H.", "search": "The kicked atoms are given one common velocity, and the rest start still, at 0 K. Velocity Verlet moves them on VASP's forces, with no thermostat and a time step that keeps each move under about 0.1 Å. As bonds stretch, the electrons are solved again from spin-polarised starts, and a lower state is taken. A trial near the threshold then goes back to about where that state became the lower. The energy that it still gains is added to the outward motion of the kicked atoms and their ligands. A trial ends once the leading atom has turned back, or has come clear, with whatever it carries, by 2.5 Å more than the covalent radii's sum and at least 4 Å, or by 0.8 Å less once it's over the whole slab and pulled by under 0.2 eV/Å. One that does neither in 1.6 ps or 700 steps, or that nears the slab's next image, counts as not leaving. One that is clear counts as leaving if it has energy to spare. That is its kinetic energy along the normal, less the binding that remains and the numerical drift of the total energy, of which a hot molecule, or one with atoms that weren't kicked, is charged only its rise's share. The binding comes from the slab and the fragment calculated apart, each neutral and as it stands. Kicks are tried until one that takes it off and one that doesn't lie within 6%. That assumes that a stronger kick never does less, which can fail where the atom runs into others or can take them with it. Where that seemed likely, a weaker kick was tried too.", "limits": "This is one site and one direction, and counts only the first flight. What leaves is taken to be neutral, and the electrons stay in their lowest state that was found. Their total spin is free to change, which a real flight may be too quick for, and would then cost more. There are no vibrations, which would spread the threshold, and no spin–orbit coupling, which would lower it for a heavy open-shell atom. It isn't the ion energy at which sputtering begins, since an ion passes on only part of its energy, and that has to be turned outwards.", "check_against_measurements": "Three thresholds in r²SCAN were checked against electron-beam damage. A threshold's largest part is the energy to free an atom, which was checked by 24 elements' cohesive energies, without zero-point or spin–orbit terms. In r²SCAN those are a mean of 0.36 eV (6%) off, and the differences between elements 0.51 eV (25%), of which 94% have the right sign. The three thresholds meet the marks that were set beforehand, but those differences miss theirs, of 20%, so a comparison between elemental solids is rough. Its bonds to other elements weren't checked.", "slab": "F₂Ge₅₆H₁₆, over 128 Å². The slab was cut from the bulk crystal, with 7 atomic layers and an H-capped back. The lowest 2 layers and their H are held. Of the surface before its modification: The p(2×2) buckling stands in for the real face's closely related c(4×2). The modified layer is the lowest, in r²SCAN+rVV10 in our DFT code, of those that learned potentials proposed after 4,834 trial structures. A plasma leaves a layer that is less ordered, and often thicker. Its lattice is r²SCAN+rVV10's, from our DFT code. Its free atoms were relaxed in r²SCAN in VASP, to a largest force of 0.03 eV/Å.", "threshold_in_r²SCAN": {"eV": 5.06, "between_eV": [4.903, 5.173], "found": "where the spare energy vanishes, by interpolation", "the_F_leaves_just_above_it_as": "F", "ratio_to_the_frozen_removal_energy": 1.05}, "the_kicked_atoms": {"about": "In r²SCAN, before the kick. Bonds are judged by distance, up to 1.25 times the covalent radii's sum, but none is counted between a compound's cations, and only one for an H on a non-metal. Bader's charges scatter by about 0.1 e between like atoms, and divide a bond between the host's own atoms unreliably.", "kicked_mass_Da": 19.0, "depth_of_the_F_under_the_highest_atom_Å": 0.0, "bonds_to_the_rest_Å": {"F–Ge": [1.78]}, "Bader_charges_e": {"the_kicked_F": -0.68, "mean_of_the_atoms_that_hold_it": {"Ge": 0.6}}, "the_slab's_gap_on_these_k_points_eV": 0.58}, "frozen_removal_energy": {"about": "The energy to take the kicked atoms far away with every atom frozen, theirs and the slab's, as single points on the r²SCAN structure. The slab and the free atoms are each neutral, and each the lowest that a few starting spins led to. The other methods start from r²SCAN's electronic states, and only rVV10 has long-range dispersion. Nothing relaxes, so it's more than a desorption energy.", "eV": {"r²SCAN": 4.8, "r²SCAN+rVV10": 4.83, "PBEsol": 5.16, "RPBE": 4.6, "HSE06": 4.66}, "the_methods": "agree that it costs energy", "spread_eV": 0.55, "spread_%_of_r²SCAN's": 11.6, "moments_in_r²SCAN_μB": {"free F": 1, "the slab that is left": 1.0}}, "trials_in_r²SCAN": [{"kick_eV": 4.903, "outcome": "F comes clear, but would fall back", "after_fs": 80, "steps_calculated": 36, "highest_rise_Å": 2.92, "kinetic_energy_along_the_normal_eV": 0.51, "binding_that_remains_eV": 0.66, "spare_eV": -0.18, "gained_by_changes_of_spin_state_eV": 0.04, "drift_of_the_total_energy_%_of_the_kick": 0.7}, {"kick_eV": 5.173, "outcome": "F leaves", "after_fs": 66, "steps_calculated": 36, "highest_rise_Å": 2.82, "kinetic_energy_along_the_normal_eV": 0.85, "binding_that_remains_eV": 0.67, "spare_eV": 0.14, "gained_by_changes_of_spin_state_eV": 0.01, "drift_of_the_total_energy_%_of_the_kick": 0.9}, {"kick_eV": 7.019, "outcome": "F leaves", "after_fs": 44, "steps_calculated": 33, "highest_rise_Å": 2.76, "kinetic_energy_along_the_normal_eV": 2.8, "binding_that_remains_eV": 0.68, "spare_eV": 2.08, "gained_by_changes_of_spin_state_eV": 0.02, "drift_of_the_total_energy_%_of_the_kick": 0.6}], "the_slowest_flight_that_left": {"about": "In r²SCAN, after the kick of 5.173 eV. The rise, the kinetic energy and the pull are along the normal, for the centre of mass of the kicked atoms with any ligands that hung on them, less any that have broken away. Their moment is that within the PAW spheres, which hold only part of it.", "columns": ["fs", "rise_Å", "kinetic_energy_eV", "the_cell's_potential_energy_eV", "pull_back_eV_per_Å", "moment_μB"], "rows": [[7.8, 0.53, 3.86, 1.32, 3.14, 0.0], [17.3, 1.06, 2.41, 2.68, 2.25, 0.0], [27.1, 1.5, 1.64, 3.39, 1.3, 0.34], [41.23, 2.03, 1.16, 3.87, 0.63, 0.46], [57.56, 2.55, 0.92, 4.15, 0.34, 0.51]], "hardest_pull_eV_per_Å": 3.19, "at_a_rise_of_Å": 0.45, "as_F_comes_clear": {"angle_from_the_normal_deg": 11, "kinetic_energy_of_its_sideways_motion_eV": 0.03, "kinetic_energy_of_the_slab_eV": 0.11, "largest_move_of_an_atom_of_the_slab_Å": 0.31}}, "least_energy_of_a_particle_that_could_give_the_kick": {"about": "By the kinematics of one elastic head-on collision, from the r²SCAN threshold. They hold only for one direct hit from behind the atom, as by an electron that has crossed a thin foil, and aren't thresholds for a plasma's ions.", "an_ion_eV": {"He": 8.8, "Ne": 5.06, "Ar": 5.79, "Kr": 8.39, "Xe": 11.5}, "an_electron_keV": 42.1}, "tests_of_the_method": {"The frozen removal energy in r²SCAN on a Γ-centred 3×3 mesh": {"eV": 4.8, "difference_eV": 0.0, "difference_%": 0.1}}, "structure": {"about": "In Å, with atoms counted from 0.", "cell": [[11.313, 0.0, 0.0], [0.0, 11.313, 0.0], [0.0, 0.0, 24.8]], "symbols": ["Ge", "Ge", "Ge", "Ge", "Ge", "Ge", "Ge", "Ge", "Ge", "Ge", "Ge", "Ge", "Ge", "Ge", "Ge", "Ge", "H", "H", "H", "H", "H", "H", "H", "H", "H", "H", "H", "H", "H", "H", "H", "H", "Ge", "Ge", "Ge", "Ge", "Ge", "Ge", "Ge", "Ge", "Ge", "Ge", "Ge", "Ge", "Ge", "Ge", "Ge", "Ge", "Ge", "Ge", "Ge", "Ge", "Ge", "Ge", "Ge", "Ge", "Ge", "Ge", "Ge", "Ge", "Ge", "Ge", "Ge", "Ge", "Ge", "Ge", "Ge", "Ge", "Ge", "Ge", "Ge", "Ge", "F", "F"], "positions": [[8.485, 5.657, 2.938], [0.0, 8.485, 2.938], [8.485, 0.0, 2.938], [0.0, 2.828, 2.938], [2.828, 5.657, 2.938], [5.657, 8.485, 2.938], [2.828, 0.0, 2.938], [5.657, 2.828, 2.938], [9.899, 4.243, 4.352], [1.414, 7.071, 4.352], [9.899, 9.899, 4.352], [1.414, 1.414, 4.352], [4.243, 4.243, 4.352], [7.071, 7.071, 4.352], [4.243, 9.899, 4.352], [7.071, 1.414, 4.352], [7.63, 4.815, 2.007], [9.34, 6.498, 2.007], [0.842, 9.34, 2.007], [10.472, 7.63, 2.007], [7.648, 10.459, 2.0], [9.322, 0.855, 2.0], [10.459, 1.992, 2.0], [0.855, 3.665, 2.0], [1.992, 4.802, 2.0], [3.665, 6.511, 2.0], [4.802, 7.648, 2.0], [6.511, 9.322, 2.0], [1.974, 10.472, 2.007], [3.683, 0.842, 2.007], [4.815, 1.974, 2.007], [6.498, 3.683, 2.007], [0.009, 5.648, 5.772], [2.865, 8.452, 5.764], [11.302, 0.011, 5.763], [2.795, 2.862, 5.77], [5.646, 5.668, 5.763], [8.444, 8.526, 5.772], [5.672, 11.298, 5.77], [8.518, 2.791, 5.764], [1.401, 4.255, 7.274], [4.268, 7.064, 7.263], [1.433, 9.89, 7.098], [4.23, 1.426, 7.102], [7.08, 4.224, 7.099], [9.878, 7.093, 7.109], [7.056, 9.914, 7.289], [9.906, 1.389, 7.263], [2.82, 5.684, 8.719], [5.647, 8.48, 8.753], [2.855, -0.028, 8.489], [5.685, 2.801, 8.49], [8.483, 5.646, 8.499], [11.325, 8.487, 8.5], [8.49, 0.01, 8.754], [-0.027, 2.837, 8.719], [4.301, 4.199, 10.035], [7.234, 7.112, 10.097], [4.084, 9.869, 10.091], [7.1, 1.572, 10.093], [9.746, 4.209, 10.102], [1.449, 7.224, 10.103], [9.859, 9.736, 10.097], [1.458, 1.356, 10.035], [6.445, 4.958, 10.919], [8.928, 8.042, 11.72], [5.204, 0.451, 11.196], [8.088, 3.22, 11.746], [10.62, 6.351, 10.881], [2.437, 8.883, 11.746], [0.699, 10.525, 10.919], [3.419, 2.238, 11.229], [5.547, 0.101, 12.905], [2.966, 2.689, 12.886]], "held_atoms": [0, 1, 2, 3, 4, 5, 6, 7, 8, 9, 10, 11, 12, 13, 14, 15, 16, 17, 18, 19, 20, 21, 22, 23, 24, 25, 26, 27, 28, 29, 30, 31], "kicked_atoms": [72], "direction_of_the_kick": [0, 0, 1], "moves_of_over_0.2_Å_by_the_end_of_the_trial_at_5.173_eV": {"Ge 66": [0.03, -0.03, 0.31], "F 72": [-0.22, 0.23, 2.82]}}, "run_times": ["r²SCAN relaxation in VASP (74 atoms): 760 s on 32 vCPUs (AMD EPYC).", "single point in VASP (r²SCAN), 7 runs (73 to 74 atoms): 110 to 542 s each on 32 vCPUs (AMD EPYC, Intel Xeon).", "single points of a free atom or molecule in VASP, in several spin states (r²SCAN) (1 atoms): 45 s on 16 vCPUs (AMD EPYC).", "a leg of a r²SCAN trajectory in VASP, 6 runs (74 atoms): 2,606 to 5,608 s each on 32 vCPUs (AMD EPYC).", "single points in VASP (r²SCAN, r²SCAN+rVV10, PBEsol, RPBE), 2 runs (73 to 74 atoms): 256 to 481 s each on 32 vCPUs (AMD EPYC, Intel Xeon).", "single points of a free atom or molecule in VASP, in several spin states (r²SCAN, r²SCAN+rVV10, PBEsol, RPBE) (1 atoms): 59 s on 16 vCPUs (AMD EPYC).", "r²SCAN single point in VASP, with Bader's charges by critic2 (74 atoms): 158 s on 32 vCPUs (AMD EPYC).", "single points in VASP (r²SCAN, HSE06), 2 runs (73 to 74 atoms): 1,167 to 1,417 s each on 32 vCPUs (AMD EPYC, Intel Xeon).", "single points of a free atom or molecule in VASP, in several spin states (r²SCAN, HSE06) (1 atoms): 47 s on 16 vCPUs (AMD EPYC)."]}